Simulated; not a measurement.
{"material": "CuAu(101) on Mo-ended MoC(0001) (tungsten carbide structure)", "family": "metal films on conducting carbides and nitrides", "design": {"metal": "CuAu(101)", "substrate": "MoC(0001):Mo"}, "interface": "CuAu(101) on Mo-ended MoC(0001) (tungsten carbide structure)", "metal_structure": "L1₀", "model": "A clean film on a clean face, at 0 K. It is strained to a common cell with at least six of its atoms to a layer, and never to a smaller one or a multiple of that, even where the two lattices match, so it usually meets the face at many different sites. The work of adhesion is the work to part them, or twice the metal's surface energy if that is less. The contact angle follows from it by the Young–Dupré equation.", "method": "r²SCAN+rVV10 with PAW at 450 eV, in the DFT code. The learned potential PET-MAD searched for the face's reconstruction and the film's placing, and DFT relaxed the lowest that it found, with the ceramic's lower half held and the film's outer layers rigid. There is no dipole correction. Each material's crystal and surface energy, and an insulator's band edges, were calculated once beforehand, and aren't among this design's timed runs.", "check_against_measurements": {"summary": "The work of adhesion was compared with published wetting, mostly read at second hand (Samsonov 1980, Xiao 1996, Nicholas 1998, Frage 2002, and others). Nearly all is of liquid drops, whose works were divided by 0.78, the median ratio of the liquids' measured tensions to the calculated surface energies. Only six pairs on these crystals were scored, too few for a verdict. Changes between Ag, Cu, Co and Ni on TiN were 0.89 J/m² off, against 1.68 for predicting none. The one change of substrate was 2.7 J/m² off, against a single doubtful angle for Co on ZrN, so the least change is supported only for a change of metal. On TiN and TiC, Ag, Cu, Co and Sn came out 0.5 to 1.2 J/m² too high. Pairs that reacted in the laboratory or were disputed were left out, though some are allowed here, such as Co on TiC. The angle was not scored, and the height is unchecked. Those six are all on the rock salt structure. Two that were found later, Cu on Mo₂C and Ag on Ti₂SnC, were missed by 0.1 and 0.2 J/m². The second was calculated to wet fully, so its value is just twice silver's surface energy. The other structures are unchecked, as are films of Sb, Bi and compounds.", "properties": {"work of adhesion": {"bar": "missed, with an error in a change of 1.30 J/m² where at most 0.45 was allowed, on 4 independent changes where 8 were needed", "least_change_taken_as_resolved": "1.5 J/m²"}}}, "warnings": ["This face's ending names its highest atoms, or an ionic crystal's highest cation, which needn't make up its whole outer plane.", "The film is perfectly ordered, and none of its elements is let gather at a face. Its contact angle is only formal."], "caution": "Some of these results are doubtful; see the notes after them.", "work_of_adhesion_J_per_m2": 2.81, "work_to_part_J_per_m2": 3.76, "work_to_part_before_sides_relax_J_per_m2": 4.12, "work_to_part_by_PET_MAD_J_per_m2": 3.21, "given_back_as_sides_relax_J_per_m2": {"film": 0.34, "ceramic": 0.03}, "contact_angle_degrees": 0, "metal_surface_energy_J_per_m2": 1.41, "ceramic_surface_energy_mean_of_both_faces_J_per_m2": 5.04, "first_layer_above_highest_ceramic_atom_angstrom": 2.25, "first_layer_to_nearest_ceramic_atom": {"Au–Mo": {"least_angstrom": 2.77, "mean_angstrom": 2.8, "film_atoms": 7, "film_atoms_near_the_least": 7, "near_means_within_angstrom": 0.35}, "Au–C": {"least_angstrom": 3.61, "mean_angstrom": 3.79, "film_atoms": 7, "film_atoms_near_the_least": 4, "near_means_within_angstrom": 0.35}, "Cu–Mo": {"least_angstrom": 2.6, "mean_angstrom": 2.63, "film_atoms": 7, "film_atoms_near_the_least": 7, "near_means_within_angstrom": 0.35}, "Cu–C": {"least_angstrom": 3.45, "mean_angstrom": 3.68, "film_atoms": 7, "film_atoms_near_the_least": 7, "near_means_within_angstrom": 0.35}}, "in_the_top_angstrom_of_a_cell_of_the_bare_face": "1 Mo", "area_angstrom2": 87.8, "film_principal_strains": [0.0335, -0.0602], "angle_as_laid_between_film_shortest_in_plane_bond_and_face_shortest_repeat_degrees": 23.4, "k_mesh": [5, 2, 1], "crystals": ["MoC is indexed in P-6m2, with a = 2.906 Å, c = 2.815 Å, as DFT relaxed it. It started from the Materials Project's entry mp-2305, which PET-MAD relaxed first.", "CuAu is indexed in P4/mmm, with a = 2.845 Å, c = 3.533 Å, as DFT relaxed it. It started from the Crystallography Open Database's entry 9004223, which PET-MAD relaxed first."], "structure_relaxed_by_PET_MAD": {"cell_angstrom": [[4.359, 2.517, 0.0], [-8.718, 15.1, 0.0], [0.0, 0.0, 26.849]], "elements": ["Mo", "Mo", "Mo", "Mo", "Mo", "Mo", "Mo", "Mo", "Mo", "Mo", "Mo", "Mo", "C", "C", "C", "C", "C", "C", "C", "C", "C", "C", "C", "C", "Mo", "Mo", "Mo", "Mo", "Mo", "Mo", "Mo", "Mo", "Mo", "Mo", "Mo", "Mo", "C", "C", "C", "C", "C", "C", "C", "C", "C", "C", "C", "C", "Mo", "Mo", "Mo", "Mo", "Mo", "Mo", "Mo", "Mo", "Mo", "Mo", "Mo", "Mo", "C", "C", "C", "C", "C", "C", "C", "C", "C", "C", "C", "C", "Cu", "Cu", "Cu", "Cu", "Cu", "Cu", "Cu", "Au", "Au", "Au", "Au", "Au", "Au", "Au", "Cu", "Cu", "Cu", "Cu", "Cu", "Cu", "Cu", "Au", "Au", "Au", "Au", "Au", "Au", "Au", "Cu", "Cu", "Cu", "Cu", "Cu", "Cu", "Cu", "Au", "Au", "Au", "Au", "Au", "Au", "Au", "Cu", "Cu", "Cu", "Cu", "Cu", "Cu", "Cu", "Au", "Au", "Au", "Au", "Au", "Au", "Au"], "positions_angstrom": [[-7.244, 12.614, 12.178], [-5.772, 15.095, 12.176], [-5.802, 10.088, 12.212], [-4.327, 12.596, 12.199], [-4.398, 7.5, 12.212], [-2.9, 10.062, 12.238], [-2.918, 4.984, 12.215], [-1.519, 7.55, 12.199], [-1.456, 2.52, 12.241], [-0.05, 5.022, 12.208], [-8.693, 15.117, 12.209], [1.459, 2.5, 12.209], [-2.886, 13.432, 10.849], [-5.785, 13.427, 10.834], [-1.461, 10.916, 10.866], [-4.35, 10.91, 10.855], [-0.015, 8.366, 10.85], [-2.94, 8.396, 10.851], [1.445, 5.844, 10.856], [-1.467, 5.864, 10.843], [2.912, 3.356, 10.861], [0.003, 3.338, 10.86], [-4.341, 15.957, 10.836], [1.47, 0.843, 10.851], [-7.257, 12.588, 9.408], [-5.804, 15.106, 9.407], [-5.808, 10.068, 9.42], [-4.35, 12.586, 9.414], [-4.367, 7.549, 9.424], [-2.91, 10.069, 9.428], [-2.913, 5.025, 9.424], [-1.462, 7.546, 9.42], [-1.454, 2.512, 9.429], [-0.003, 5.027, 9.421], [0.004, 0.006, 9.417], [1.456, 2.519, 9.419], [-2.906, 13.422, 8.069], [-5.812, 13.422, 8.069], [-1.453, 10.905, 8.069], [-4.359, 10.905, 8.069], [0.0, 8.389, 8.069], [-2.906, 8.389, 8.069], [1.453, 5.872, 8.069], [-1.453, 5.872, 8.069], [2.906, 3.356, 8.069], [0.0, 3.356, 8.069], [-4.359, 15.939, 8.069], [1.453, 0.839, 8.069], [-7.265, 12.584, 6.581], [-5.812, 15.101, 6.581], [-5.812, 10.068, 6.581], [-4.359, 12.584, 6.581], [-4.359, 7.551, 6.581], [-2.906, 10.068, 6.581], [-2.906, 5.034, 6.581], [-1.453, 7.551, 6.581], [-1.453, 2.518, 6.581], [0.0, 5.034, 6.581], [0.0, 0.001, 6.581], [1.453, 2.518, 6.581], [-2.905, 13.423, 5.5], [-5.811, 13.423, 5.5], [-1.452, 10.907, 5.5], [-4.358, 10.907, 5.5], [0.001, 8.39, 5.5], [-2.905, 8.39, 5.5], [1.454, 5.873, 5.5], [-1.452, 5.873, 5.5], [2.907, 3.357, 5.5], [0.001, 3.357, 5.5], [-4.358, 15.94, 5.5], [1.454, 0.84, 5.5], [4.65, 4.967, 14.567], [-2.727, 18.15, 14.353], [5.593, 7.478, 14.544], [0.492, 11.232, 14.493], [4.199, 9.393, 14.362], [-1.974, 11.568, 14.56], [1.292, 16.191, 14.319], [3.042, 6.817, 14.609], [7.242, 5.612, 14.522], [1.514, 8.986, 14.581], [-0.137, 13.602, 14.551], [3.025, 11.662, 14.599], [-1.496, 15.918, 14.503], [-4.354, 15.921, 14.513], [4.94, 6.126, 16.806], [-1.341, 19.771, 16.906], [2.329, 7.62, 16.947], [1.612, 12.9, 16.737], [4.325, 11.458, 16.866], [-0.854, 14.393, 16.898], [-3.135, 15.795, 16.832], [2.746, 4.885, 16.858], [-3.526, 18.508, 16.808], [4.574, 8.75, 16.833], [-0.533, 11.593, 16.889], [2.085, 10.301, 16.951], [1.377, 15.551, 16.819], [-1.008, 17.136, 16.922], [3.807, 3.925, 19.132], [-2.42, 17.586, 19.132], [5.676, 7.879, 19.132], [0.694, 10.755, 19.132], [3.185, 9.317, 19.132], [2.562, 14.71, 19.132], [0.071, 16.148, 19.132], [3.496, 6.621, 19.133], [5.987, 5.183, 19.133], [1.005, 8.059, 19.133], [0.382, 13.452, 19.133], [2.873, 12.014, 19.133], [-2.108, 14.89, 19.133], [-0.24, 18.845, 19.133], [4.542, 5.48, 21.348], [-1.685, 19.142, 21.348], [2.052, 6.919, 21.348], [1.429, 12.311, 21.348], [3.92, 10.873, 21.348], [-1.062, 13.749, 21.348], [0.806, 17.704, 21.348], [6.722, 6.739, 21.349], [-3.864, 17.884, 21.349], [4.231, 8.177, 21.349], [-0.751, 11.053, 21.349], [1.74, 9.615, 21.349], [1.117, 15.008, 21.349], [-1.373, 16.446, 21.349]]}, "structure_relaxed_by_DFT": {"cell_angstrom": [[4.359, 2.517, 0.0], [-8.718, 15.1, 0.0], [0.0, 0.0, 26.849]], "elements": ["Mo", "Mo", "Mo", "Mo", "Mo", "Mo", "Mo", "Mo", "Mo", "Mo", "Mo", "Mo", "C", "C", "C", "C", "C", "C", "C", "C", "C", "C", "C", "C", "Mo", "Mo", "Mo", "Mo", "Mo", "Mo", "Mo", "Mo", "Mo", "Mo", "Mo", "Mo", "C", "C", "C", "C", "C", "C", "C", "C", "C", "C", "C", "C", "Mo", "Mo", "Mo", "Mo", "Mo", "Mo", "Mo", "Mo", "Mo", "Mo", "Mo", "Mo", "C", "C", "C", "C", "C", "C", "C", "C", "C", "C", "C", "C", "Cu", "Cu", "Cu", "Cu", "Cu", "Cu", "Cu", "Au", "Au", "Au", "Au", "Au", "Au", "Au", "Cu", "Cu", "Cu", "Cu", "Cu", "Cu", "Cu", "Au", "Au", "Au", "Au", "Au", "Au", "Au", "Cu", "Cu", "Cu", "Cu", "Cu", "Cu", "Cu", "Au", "Au", "Au", "Au", "Au", "Au", "Au", "Cu", "Cu", "Cu", "Cu", "Cu", "Cu", "Cu", "Au", "Au", "Au", "Au", "Au", "Au", "Au"], "positions_angstrom": [[-7.248, 12.611, 12.197], [-5.774, 15.1, 12.196], [-5.81, 10.103, 12.228], [-4.335, 12.614, 12.217], [-4.412, 7.519, 12.232], [-2.913, 10.079, 12.257], [-2.927, 4.974, 12.236], [-1.532, 7.547, 12.226], [-1.449, 2.504, 12.261], [-0.036, 5.01, 12.226], [-8.678, 15.104, 12.224], [1.465, 2.489, 12.227], [-2.889, 13.44, 10.881], [-5.786, 13.432, 10.865], [-1.461, 10.923, 10.902], [-4.347, 10.919, 10.89], [-0.022, 8.36, 10.9], [-2.946, 8.395, 10.895], [1.442, 5.84, 10.896], [-1.476, 5.862, 10.892], [2.918, 3.354, 10.898], [0.006, 3.336, 10.898], [-4.339, 15.956, 10.864], [1.477, 0.84, 10.882], [-7.256, 12.588, 9.418], [-5.804, 15.104, 9.418], [-5.808, 10.069, 9.431], [-4.351, 12.586, 9.425], [-4.366, 7.548, 9.434], [-2.909, 10.07, 9.437], [-2.913, 5.025, 9.434], [-1.463, 7.547, 9.433], [-1.452, 2.511, 9.438], [-0.005, 5.027, 9.432], [0.006, 0.004, 9.427], [1.457, 2.517, 9.43], [-2.906, 13.422, 8.069], [-5.812, 13.422, 8.069], [-1.453, 10.905, 8.069], [-4.359, 10.905, 8.069], [0.0, 8.389, 8.069], [-2.906, 8.389, 8.069], [1.453, 5.872, 8.069], [-1.453, 5.872, 8.069], [2.906, 3.356, 8.069], [0.0, 3.356, 8.069], [-4.359, 15.939, 8.069], [1.453, 0.839, 8.069], [-7.265, 12.584, 6.581], [-5.812, 15.101, 6.581], [-5.812, 10.068, 6.581], [-4.359, 12.584, 6.581], [-4.359, 7.551, 6.581], [-2.906, 10.068, 6.581], [-2.906, 5.034, 6.581], [-1.453, 7.551, 6.581], [-1.453, 2.518, 6.581], [0.0, 5.034, 6.581], [0.0, 0.001, 6.581], [1.453, 2.518, 6.581], [-2.905, 13.423, 5.5], [-5.811, 13.423, 5.5], [-1.452, 10.907, 5.5], [-4.358, 10.907, 5.5], [0.001, 8.39, 5.5], [-2.905, 8.39, 5.5], [1.454, 5.873, 5.5], [-1.452, 5.873, 5.5], [2.907, 3.357, 5.5], [0.001, 3.357, 5.5], [-4.358, 15.94, 5.5], [1.454, 0.84, 5.5], [4.669, 5.025, 14.588], [-2.741, 18.207, 14.357], [5.62, 7.484, 14.567], [0.526, 11.254, 14.505], [4.226, 9.372, 14.372], [-1.928, 11.537, 14.558], [1.338, 16.155, 14.325], [3.047, 6.845, 14.619], [7.288, 5.631, 14.5], [1.511, 8.996, 14.588], [-0.122, 13.625, 14.533], [3.052, 11.638, 14.603], [-1.508, 15.942, 14.482], [-4.346, 15.901, 14.492], [4.941, 6.164, 16.798], [-1.367, 19.797, 16.878], [2.3, 7.664, 16.917], [1.582, 12.937, 16.688], [4.336, 11.481, 16.861], [-0.877, 14.428, 16.851], [-3.124, 15.843, 16.811], [2.745, 4.925, 16.839], [-3.548, 18.53, 16.803], [4.555, 8.771, 16.844], [-0.547, 11.609, 16.885], [2.083, 10.352, 16.934], [1.368, 15.566, 16.825], [-0.991, 17.172, 16.901], [3.791, 3.927, 19.093], [-2.436, 17.589, 19.093], [5.66, 7.882, 19.093], [0.678, 10.758, 19.093], [3.169, 9.32, 19.093], [2.546, 14.713, 19.093], [0.055, 16.151, 19.093], [3.48, 6.624, 19.093], [5.971, 5.185, 19.093], [0.989, 8.062, 19.093], [0.366, 13.454, 19.093], [2.857, 12.016, 19.093], [-2.124, 14.892, 19.093], [-0.256, 18.847, 19.093], [4.526, 5.483, 21.309], [-1.701, 19.145, 21.309], [2.035, 6.921, 21.309], [1.413, 12.314, 21.309], [3.904, 10.876, 21.309], [-1.078, 13.752, 21.309], [0.79, 17.707, 21.309], [6.706, 6.741, 21.309], [-3.88, 17.886, 21.309], [4.215, 8.179, 21.309], [-0.767, 11.056, 21.309], [1.724, 9.618, 21.309], [1.101, 15.01, 21.309], [-1.389, 16.448, 21.309]]}, "work_of_adhesion_is_capped": "The calculated work to part is larger than the metal's own work of cohesion, so the work of adhesion is the latter. The work to part is the interface's, and a margin of under about 0.1 J/m² doesn't settle which would break first.", "notes_on_the_results": {"warnings": ["The first layer's atoms have moved sideways against one another by 0.8 Å in rms, so that layer has turned or rearranged under the rest of the film, and the results are for that structure. In PET-MAD this placing takes 3.21 J/m² to part, against a median of 3.21 for all 16."]}, "run_times": ["search of a film's placings with PET-MAD (128 atoms): 136 s on 16 vCPUs (AMD EPYC).", "r²SCAN+rVV10 relaxation of a slab, 5 runs (56 to 128 atoms): 187 to 1,314 s each on 16 vCPUs (AMD EPYC, Intel Xeon)."]}